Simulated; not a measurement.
{"formula": "Ba8IrO2", "space_group": "C2/m", "property": "relaxed structure and formation energy", "method": {"name": "r²SCAN+rVV10", "program": "our DFT code", "known_error": "On crystals of molecules or chains in our tests, it missed measured formation enthalpies by 0.07 eV per atom and volumes by 3% on average. Its competing phases and elements may have used one too. Put on one zero, their energies agreed within 0.13 meV per atom in nine of ten, but about one magnetic run in fifty ended in another state."}, "notes": ["A learned potential took the relaxation's first steps, and DFT finished it. No distortion of lower symmetry was looked for, except any that an order of spins or orbitals brings, so the crystal may be unstable against one.", "The values with spin–orbit coupling rest on a further run, with no atom moved and the spins started along c. All the others leave it out. In our tests on six compounds, our DFT code and VASP differed by 0.01 eV per atom on average in the coupling's effect on the formation energy.", "The hull is built from a list of measured and predicted phases of these elements, in the same method. Most of those were relaxed by a learned potential and then loosely by DFT, which in a few left the potential's cell as it was.", "In our tests the cohesive energies of 22 transition metals missed by 0.4 eV per atom on average, and a compound carries its elements' errors in proportion.", "The states at the Fermi level are averaged over about 0.1 eV.", "A label such as Ba1 counts that element's sites, in the structure's order.", "No start had opposed spins.", "The formation energy is relative to bcc Ba, fcc Ir and O₂ molecules.", "Our list of phases has no other structure of this formula, so none was compared.", "r²SCAN+rVV10 can give a metal moments that are too large, or that the real one lacks, and can choose the wrong order."], "caution": "Some of these results are doubtful; see the notes after them.", "values": {"formation_energy_eV_per_atom": -1.076, "energy_above_hull_meV_per_atom": 54, "cohesive_energy_eV_per_atom": 3.9, "band_gap_eV": 0.0, "states_at_fermi_level_per_eV_per_atom": 0.51, "unenhanced_sommerfeld_coefficient_mJ_per_K2_per_mol_of_atoms": 1.2, "density_g_per_cm3": 4.14, "volume_Å3_per_atom": 48.27, "magnetic_order": "ferromagnetic", "kind_of_order_is_decided_in_this_method": false, "net_moment_μB_per_formula_unit": 0.71, "formation_energy_with_spin_orbit_eV_per_atom": -1.065, "band_gap_with_spin_orbit_eV": 0.0, "states_at_fermi_level_with_spin_orbit_per_eV_per_atom": 0.52, "dimensions_of_bonding": 1, "is_polar": false, "nearest_neighbours_Å": {"Ba–O": 2.4, "Ba–Ir": 2.99}, "neighbours": {"Ba1": "1 O at 2.55 Å and 1 Ir at 3.16 Å (O–Ba–Ir 141°)", "Ba2": "1 O at 2.40 Å", "Ba3": "1 O at 2.55 Å and 1 Ir at 2.99 Å (O–Ba–Ir 89°)", "Ir": "6 Ba (4 at 2.99 and 2 at 3.16 Å) [octahedron, angles 81 to 99°]", "O": "4 Ba (1 at 2.40 and 3 at 2.55 Å) [OBa₄ tetrahedron, angles 100 to 115°]"}, "shortest_distances_of_other_pairs_Å": {"Ba–Ba": 3.89}, "lowest_mixture_of_other_formulas": [{"formula": "Ba6Ir", "space_group": "Pnma", "share_of_atoms": 0.636, "formation_energy_eV_per_atom": -0.159, "structure_is_from": "Alexandria"}, {"formula": "BaO", "space_group": "Fm-3m", "share_of_atoms": 0.364, "formation_energy_eV_per_atom": -2.831, "structure_is_from": "the Materials Project"}], "energy_above_that_mixture_meV_per_atom": 54}, "structure": {"cell": {"a": 14.256, "b": 10.226, "c": 7.285, "beta": 90.82}, "sites": [["Ba", "4i", 0.1667, 0, 0.2915], ["Ba", "4i", 0.3608, 0, 0.7252], ["Ba", "8j", 0.1074, 0.1903, 0.7742], ["Ir", "2a", 0, 0, 0], ["O", "4i", 0.1978, 0, 0.6366]], "relaxed_in": "r²SCAN+rVV10", "before_relaxation": {"source": "a calculated one from the Alexandria database", "space_group": "C2/m", "cell": {"a": 14.703, "b": 10.256, "c": 7.412, "beta": 91.9}, "sites": [["Ba", "4i", 0.1635, 0, 0.2891], ["Ba", "4i", 0.3549, 0, 0.724], ["Ba", "8j", 0.106, 0.1927, 0.7736], ["Ir", "2a", 0, 0, 0], ["O", "4i", 0.1938, 0, 0.6371]]}}, "notes_on_the_results": {"notes": ["The strongest bonds, judged by their lengths, form chains, and the shortest contact between those is Ba–Ba at 4.55 Å.", "The relaxed crystal is itself among the listed phases, one from Alexandria.", "The Ba–Ba contact of 4.55 Å isn't counted as a bond, but is at most 5% longer than the bonds in Ba metal, so the crystal's bonding may well be three-dimensional after all."]}, "run_times": {"relaxation_and_ground_state": ["The learned potential PET-MAD, first guess at the structure, which DFT may not use (11 atoms): 11 s on 4 vCPUs (Intel Xeon).", "Our DFT code, r²SCAN+rVV10 single point (11 atoms, 24 k-points, spin-polarised): 42 s on 4 vCPUs (Intel Xeon 6975P-C).", "Our DFT code, r²SCAN+rVV10 single point, 3 runs (11 atoms, 90 k-points, light settings): from 8 s to 22 s (spin-polarised) on 16 vCPUs (AMD EPYC), summing to 49 s.", "Our DFT code, r²SCAN+rVV10 relaxation, 4 runs (11 atoms): from 35 s (180 k-points, 6 steps) to 2.0 min (192 k-points, spin-polarised, 5 steps) on 16 vCPUs (Intel Xeon), summing to 4.6 min.", "Our DFT code, r²SCAN+rVV10 relaxation (11 atoms, 80 k-points, spin-polarised, 8 steps): 8 s on one H100 GPU.", "Our DFT code, r²SCAN+rVV10 single point with band energies (11 atoms, 192 k-points, bands at 117 k-points, spin-polarised): 61 s on 16 vCPUs (AMD EPYC).", "Our DFT code, r²SCAN+rVV10 single point with density of states (11 atoms, 36 k-points, 288-point k-mesh for the density of states, spin-polarised): 4 s on one H100 GPU.", "Our DFT code, r²SCAN+rVV10+SOC single point with density of states (11 atoms, 36 k-points, 288-point k-mesh for the density of states): 3.1 min on 16 vCPUs (AMD EPYC).", "Together these used 2.6 vCPU-hours and 12 s of an H100."]}}